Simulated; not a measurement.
{"formula": "KC6O3NH2Cl2", "space_group": "P-1", "property": "one free layer's structure and bands, and the energy to peel it off the crystal", "method": {"name": "r²SCAN+rVV10, with HSE06 for the gap that is marked so", "program": "dft", "known_error": "In our tests its exfoliation energies lay within the wide scatter of measurements for three crystals and 35% under the one measurement for a fourth, the gaps of 11 monolayers were on average a fifth narrower than tunnelling spectra give on a substrate (which itself narrows them), and the ionisation energies of three dichalcogenides were within 0.15 eV of the usual values on a substrate, so that with the narrow gaps their affinities came out 0.4 to 0.6 eV too large, while wide-gap BN's ionisation energy was 1.5 eV too small. Those tests were all without HSE06."}, "notes": ["Here k is in the reciprocal vectors of the layer's cell.", "The layer's values leave out spin–orbit coupling.", "The shortest contact between the crystal's layers is H–H.", "The layer was relaxed with about 14 Å of vacuum between its images, keeping its symmetry, and wasn't tested for distortions or unstable vibrations. Its cell is converged to about 0.3% by its stress, with any steps made between relaxations in fixed cells.", "The space group and the ground state are the bulk crystal's, as are the sizes of the errors in the later notes, though their warnings about the method hold for the layer too.", "The remaining notes are on the crystal's structure and ground state.", "The gap in r²SCAN+rVV10 is typically 20 to 30% too narrow, by our tests."], "caution": "Some of these results are doubtful; see the notes after them.", "values": {"exfoliation_energy_meV_per_Å2": 12.6, "exfoliation_energy_meV_per_atom": 12, "layer_band_gap_eV": 1.49, "layer_gap_is_direct": true, "layer_valence_top_at": "k = (0.5, 0)", "layer_conduction_bottom_at": "k = (0.5, 0)", "layer_band_gap_hse06_eV": 2.18, "layer_ionisation_energy_eV": 5.55, "layer_electron_affinity_eV": 4.06, "layer_magnetic_order": "none", "layer_thickness_between_outermost_nuclei_Å": 14.03, "layer_strain_when_freed_percent": {"least": -1.3, "greatest": 1.1}, "layer_spacing_in_the_crystal_Å": 14.54, "shortest_contact_between_layers_Å": 2.34}, "structure": {"free_layer": {"layer_group_in_its_standard_setting": "p-1", "cell": {"a": 4.367, "b": 6.584, "gamma": 103.2}, "columns": ["element", "x", "y", "height_Å"], "atoms": [["K", 0.8523, 0.1996, -0.763], ["K", 0.1477, 0.8004, 0.763], ["C", 0.5235, 0.8119, -5.428], ["C", 0.3666, 0.9749, -5.289], ["C", 0.6076, 0.7131, -4.333], ["C", 0.2902, 0.031, -4.038], ["C", 0.5328, 0.773, -3.045], ["C", 0.3579, 0.9321, -2.816], ["C", 0.6421, 0.0679, 2.816], ["C", 0.4672, 0.227, 3.045], ["C", 0.7098, 0.969, 4.038], ["C", 0.3924, 0.2869, 4.333], ["C", 0.6334, 0.0251, 5.289], ["C", 0.4765, 0.1881, 5.428], ["O", 0.7981, 0.5389, -2.197], ["O", 0.2719, 0.9874, -1.696], ["O", 0.6084, 0.7272, -0.789], ["O", 0.3916, 0.2728, 0.789], ["O", 0.7281, 0.0126, 1.696], ["O", 0.2019, 0.4611, 2.197], ["N", 0.6481, 0.6746, -1.966], ["N", 0.3519, 0.3254, 1.966], ["H", 0.3078, 0.0551, -6.163], ["H", 0.7356, 0.5917, -4.435], ["H", 0.2644, 0.4083, 4.435], ["H", 0.6922, 0.9449, 6.163], ["Cl", 0.6214, 0.743, -7.015], ["Cl", 0.1079, 0.2364, -3.855], ["Cl", 0.8921, 0.7636, 3.855], ["Cl", 0.3786, 0.257, 7.015]], "relaxed_in": "r²SCAN+rVV10"}, "bulk_crystal": {"cell": {"a": 4.321, "b": 6.66, "c": 14.718, "alpha": 88.63, "beta": 81.11, "gamma": 77.17}, "sites": [["K", "2i", 0.1753, 0.2, 0.4474], ["C", "2i", 0.1415, 0.9765, 0.7765], ["C", "2i", 0.1683, 0.0343, 0.8629], ["C", "2i", 0.2543, 0.0741, 0.693], ["C", "2i", 0.3163, 0.1984, 0.8734], ["C", "2i", 0.4188, 0.2339, 0.7097], ["C", "2i", 0.4423, 0.2959, 0.7987], ["O", "2i", 0.2116, 0.0173, 0.6156], ["O", "2i", 0.2809, 0.5346, 0.3474], ["O", "2i", 0.4221, 0.7211, 0.4452], ["N", "2i", 0.4245, 0.6689, 0.364], ["H", "2i", 0.0773, 0.9535, 0.9222], ["H", "2i", 0.4357, 0.5819, 0.1937], ["Cl", "2i", -0.0301, 0.7699, 0.7631], ["Cl", "2i", 0.3469, 0.272, 0.9832]], "relaxed_in": "r²SCAN+rVV10", "starting_structure": "a measured one from the Crystallography Open Database"}}, "ground_state": {"method": "r²SCAN+rVV10", "program": "dft", "energy_above_hull_meV_per_atom": 484, "magnetic_order": "none"}, "notes_on_the_results": {"notes": ["Where the edges lie is less sure than the gap, since other valleys may come close.", "In HSE06, by the DFT code, at the same positions and without spin–orbit coupling, the layer's gap is 2.18 eV, direct or nearly so. The crystal's gap in HSE06 is 2.19 eV."]}, "run_times": {"this_property": ["r²SCAN+rVV10 single point, 10 runs (30 atoms): from 9 s to 16 s (both of those: 48 k-points) on 16 vCPUs (AMD EPYC), summing to 1.9 min.", "r²SCAN+rVV10 relaxation in a fixed cell, 7 runs (30 atoms): from 20 s (48 k-points, 8 steps) to 33 s (24 k-points, cell with vacuum, 12 steps) on 16 vCPUs (AMD EPYC), summing to 3.1 min.", "r²SCAN+rVV10 single point with band energies, 2 runs (30 atoms, 24 k-points, cell with vacuum): 18 s (bands at 14 k-points) and 25 s (bands at 71 k-points) on 16 vCPUs (AMD EPYC).", "HSE06 single point with band energies, 2 runs (30 atoms): 28 s (30 k-points, bands at 2 k-points) and 50 s (15 k-points, bands at 4 k-points, cell with vacuum) on 32 vCPUs.", "Together these used 2.2 vCPU-hours."]}}